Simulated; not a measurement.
{"formula": "La6InTe5", "space_group": "C2/m", "property": "Bader charges", "method": {"name": "r²SCAN+rVV10, with Bader's analysis of the density", "program": "our DFT code", "known_error": "In our tests on over 100 crystals, our DFT code's and VASP's mean charges of an element differed by 0.01 e in the median, and by about 0.3 e at most, in perchlorates, where our DFT code's match a calculation with all the electrons."}, "notes": ["A Bader charge is not an oxidation state: in a salt it's usually smaller, and in an alloy it also counts how the atoms share the space.", "Our own script averages the atoms' charges, and gives any maximum of the density on a bond between two like atoms of a non-metal or metalloid to those atoms.", "Electrons between the atoms, as in an electride, count as an atom's unless the density has a maximum there.", "The values leave out spin–orbit coupling."], "values": {"mean_charges_e": {"La": 1.5, "In": -1.82, "Te": -1.43}, "mean_basin_volumes_Å3": {"La": 25.1, "In": 43.7, "Te": 43.1}}, "structure": {"cell": {"a": 7.946, "b": 13.777, "c": 7.945, "beta": 109.47}, "sites": [["La", "4i", 0.2449, 0, 0.7528], ["La", "8j", 0.2455, 0.1635, 0.246], ["In", "2a", 0, 0, 0], ["Te", "2d", 0, 0.5, 0.5], ["Te", "4g", 0, 0.3336, 0], ["Te", "4h", 0, 0.1693, 0.5]], "relaxed_in": "r²SCAN+rVV10", "starting_structure": "a calculated one from the Alexandria database"}, "ground_state": {"method": "r²SCAN+rVV10", "program": "our DFT code", "energy_above_hull_meV_per_atom": 0, "magnetic_order": "none"}, "run_times": {"this_property": ["Our DFT code, r²SCAN+rVV10 single point with Bader charges (12 atoms, 240 k-points): 25 s on 16 vCPUs (AMD EPYC)."]}}